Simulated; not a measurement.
{"material": "amorphous SiO₂/largely crystalline HfO₂ with an oxide layer of 75% Nb and 25% Dy", "family": "dipole layers between amorphous silica and largely crystalline hafnia", "design": {"dopant": "Dy", "codopant": "Nb", "share": 75}, "added_cations_1e14_per_cm2": {"Dy": 1.81, "Nb": 5.44}, "method": "Learned potentials made this structure. NEP89 quenched the two films, and PET-MAD relaxed them, and then, with every mass set to 25 u, melted the middle of the stack at 5000 K, held it at 3200 K for 4.5 ps, cooled it to 1400 K in 9 ps and then to 100 K, and relaxed it. r²SCAN in our DFT code at 500 eV (PAW, Γ point, dipole correction) then relaxed it for up to 12 steps, towards 0.12 eV/Å. Atoms tagged 0 stayed where the potentials put them, and those tagged 2 moved as one body. The undoped stacks' and crystalline oxides' values were calculated beforehand in our DFT code, with the same PAW files. A threshold shift is the vacuum step of a blank, which is the same stack with a layer of HfO₂, less this stack's. The learned potential is poor for open 4f shells, so it melted Y in place of Dy, and only the DFT relaxation tells the two apart. There Dy is trivalent, with its 4f electrons held in the core, so their levels are left out of the gap.", "check_against_measurements": "This method missed its check: for six elements, differences between mean shifts were 0.32 V off, where 0.25 was allowed and predicting no change gives 0.44. That supports a large change's direction, and not its size. The other quantities are unchecked. Measured with Dy alone, in other stacks: about −0.25 V from a 1 nm cap, of which an unknown share reached the interface (Van Elshocht et al., Journal of Vacuum Science and Technology B 27, 209, 2009). No measured shift was compared for Nb.", "limits": "There is no silicon channel, gate metal or fixed charge, and the layer was put at the interface by hand. The potentials have no explicit long-range electrostatics. PET-MAD's energies favour large dipoles more than r²SCAN's do, so it probably exaggerates differences between layers. The slab's free faces can set its gap. The melt's height is fixed by an assumed volume for each oxide, which the added thickness mostly repeats.", "note": "This is one small glass. Its step scatters from glass to glass by 0.6 to 1.2 V, depending on the layer, so only the mean of many is a prediction. A state's shares are as our DFT code divides it among the atoms, and another division would give other shares.", "caution": "Some of these results are doubtful; see the notes after them.", "zero_of_the_shifts": "The blank only adds HfO₂ to HfO₂, which should shift nothing, yet its vacuum step lies 0.26 ± 0.05 V from that of the stack with no layer, for an unknown cause. So the zero of these shifts is unsure by about that much, and those from the blank were mostly more negative than the measured ones. This layer's mean shift is negative from the blank and positive from the stack with no layer, so the calculation doesn't show which way it moves a threshold.", "threshold_shift_of_all_cells_V": {"mean": -0.151, "standard_error": 0.07, "cells": 128, "mean_from_the_stack_with_no_layer": 0.113}, "r2SCAN": {"vacuum_step_hafnia_less_silica_eV": -2.213, "slab_gap_eV": 2.897, "highest_filled_state_shares": {"O": 0.94, "Si": 0.02, "Hf": 0.02, "Nb": 0.0, "Dy": 0.01}, "lowest_empty_state_shares": {"O": 0.32, "Si": 0.01, "Hf": 0.02, "Nb": 0.65, "Dy": 0.0}, "threshold_shift_V": 0.875, "largest_force_left_eV_per_angstrom": 0.112, "dopants": {"Dy": {"effective_coordination_number": 4.67, "oxygen_bond_angstrom": 2.228, "share_of_its_oxygens_on_Si": 0.33, "share_of_its_oxygens_on_Hf": 0.5}, "Nb": {"effective_coordination_number": 5.17, "oxygen_bond_angstrom": 1.955, "share_of_its_oxygens_on_Si": 0.26, "share_of_its_oxygens_on_Hf": 0.56}}, "Si_O_Si_bridges": 41, "oxygens_on_one_Si": 14, "O_O_bonds": 0}, "structure_from_the_learned_potentials": {"cell_angstrom": [10.5, 10.5, 30.0], "elements": "O Si O O O O Si O O O Si O O O Si O O Si O Si O Si O O O Si O Si Si O Si Si O O O O Si O O O O O Si O O O O O Si Si Si Si O O O O O O O O Si O O Si Si Si O O Si O Si O Hf O O O Hf Hf Hf O O O Hf Hf O O O Hf Hf O O Hf O O O O Hf O O Hf Hf Hf O O O O O O Hf O Hf O O O O O Hf O Hf Hf O Hf O Hf O O O O O O Hf O Hf O O O O O Hf Hf O O O O O O O Nb Nb O O O Dy O Dy Nb O O O O O O Nb O O Nb O O O Nb", "tags": "10101111011001011011101010001011110111000010000100101010010000010110110022222221112212211212111112211222112221112121212121212121221122121211121111111111111111111111111111", "positions_angstrom": [[9.234, 4.618, 18.809], [9.276, 6.598, 8.922], [1.847, 0.048, 11.033], [2.996, 5.014, 5.204], [8.742, 2.669, 10.784], [10.118, 0.671, 12.13], [1.132, 1.187, 11.975], [10.232, 3.588, 13.038], [1.563, 6.036, 6.936], [10.366, 6.384, 12.609], [0.887, 1.97, 14.792], [9.256, 2.443, 7.489], [2.486, 1.594, 8.929], [8.196, 9.807, 13.495], [8.118, 1.306, 7.378], [7.823, 0.183, 11.06], [3.861, 6.166, 12.171], [5.619, 5.34, 8.476], [5.144, 1.694, 13.36], [3.02, 0.458, 9.99], [7.706, 5.264, 16.52], [3.418, 9.474, 7.459], [4.177, 3.586, 11.852], [8.483, 7.932, 8.403], [8.032, 4.63, 12.577], [4.455, 5.193, 5.907], [5.246, 6.572, 5.545], [1.819, 4.564, 6.272], [7.489, 8.436, 14.018], [4.248, 5.209, 7.565], [4.91, 2.166, 11.8], [1.128, 3.892, 10.263], [2.072, 9.377, 17.663], [10.298, 4.645, 10.797], [0.328, 7.123, 8.868], [9.522, 8.68, 11.561], [8.949, 10.099, 12.056], [2.478, 4.784, 10.306], [0.644, 3.569, 8.776], [4.739, 2.2, 7.622], [10.146, 8.079, 6.494], [4.772, 8.794, 6.883], [9.154, 7.131, 11.87], [6.522, 4.073, 7.956], [7.016, 1.912, 6.344], [3.622, 9.763, 9.061], [6.17, 6.789, 8.003], [6.294, 2.356, 11.026], [5.922, 2.996, 6.865], [5.887, 7.631, 6.63], [7.56, 1.628, 10.375], [8.675, 8.676, 6.978], [4.163, 1.016, 10.978], [8.685, 10.321, 7.026], [1.317, 2.548, 11.129], [0.257, 4.085, 6.169], [2.465, 3.141, 6.793], [8.678, 6.495, 10.446], [2.119, 8.528, 7.312], [7.323, 1.287, 8.793], [10.026, 3.853, 7.622], [3.101, 0.407, 6.726], [5.366, 3.873, 5.605], [5.672, 5.76, 20.023], [0.922, 7.451, 7.374], [9.251, 3.862, 11.778], [5.832, 2.966, 17.09], [9.201, 5.213, 8.023], [3.911, 5.008, 11.084], [5.137, 5.25, 10.006], [3.167, 1.871, 7.474], [7.318, 8.254, 6.14], [9.719, 2.392, 23.266], [8.364, 9.396, 24.726], [3.113, 5.892, 24.736], [8.364, 5.892, 24.728], [9.732, 5.891, 23.259], [7.062, 4.14, 24.365], [9.731, 9.394, 23.257], [4.332, 5.788, 21.012], [3.771, 8.28, 15.923], [4.239, 9.333, 21.163], [1.817, 7.642, 24.366], [7.069, 7.643, 24.357], [1.087, 7.58, 19.307], [8.305, 0.656, 22.776], [5.914, 2.394, 24.794], [0.459, 9.582, 18.977], [5.342, 9.142, 19.408], [3.055, 4.135, 22.785], [6.646, 0.456, 15.55], [1.809, 0.644, 24.373], [3.148, 2.912, 18.166], [8.019, 8.212, 15.531], [9.513, 5.984, 21.03], [6.91, 5.01, 20.684], [2.49, 7.232, 17.487], [0.661, 2.392, 24.796], [5.584, 4.14, 22.981], [8.424, 0.758, 20.396], [2.756, 4.248, 20.553], [4.479, 5.893, 23.264], [0.336, 4.14, 22.983], [5.924, 5.898, 24.786], [10.045, 8.894, 17.101], [9.548, 2.276, 21.219], [3.068, 7.645, 22.782], [5.583, 0.646, 22.981], [4.467, 2.394, 23.273], [9.517, 9.341, 20.972], [3.011, 0.562, 20.658], [5.287, 4.991, 18.656], [5.925, 9.391, 24.787], [1.59, 1.367, 16.131], [5.594, 7.644, 22.97], [9.355, 0.312, 18.75], [7.062, 0.645, 24.365], [7.584, 2.524, 19.628], [4.479, 9.394, 23.265], [8.233, 7.782, 20.598], [3.105, 2.395, 24.754], [2.634, 7.684, 20.732], [8.306, 4.134, 22.777], [8.633, 4.012, 20.672], [0.672, 5.896, 24.79], [1.703, 9.451, 20.798], [3.113, 9.396, 24.738], [3.682, 2.464, 21.048], [0.335, 0.647, 22.982], [3.054, 0.656, 22.787], [2.744, 0.848, 17.532], [4.252, 0.552, 16.074], [1.811, 4.14, 24.372], [8.356, 2.394, 24.745], [7.064, 9.682, 20.301], [0.346, 7.643, 22.973], [7.034, 3.191, 14.714], [8.319, 7.645, 22.772], [7.683, 3.581, 17.739], [9.193, 7.088, 16.843], [8.606, 2.249, 16.906], [0.671, 9.39, 24.789], [1.672, 5.944, 21.13], [8.846, 7.299, 18.815], [4.078, 3.276, 15.468], [1.578, 0.887, 19.238], [2.455, 5.445, 18.785], [0.462, 5.169, 14.075], [5.564, 2.064, 15.162], [1.889, 6.232, 14.453], [3.781, 7.772, 19.006], [0.526, 6.235, 17.334], [4.003, 6.658, 14.218], [9.965, 1.255, 14.78], [8.894, 0.242, 16.223], [7.566, 4.978, 14.477], [6.249, 7.296, 19.957], [6.032, 9.02, 17.492], [0.859, 3.906, 20.024], [5.844, 8.571, 14.189], [3.637, 5.797, 16.485], [9.462, 5.822, 15.01], [5.272, 9.442, 15.892], [7.894, 7.232, 12.994], [5.965, 5.725, 14.421], [4.176, 4.104, 17.222], [1.065, 3.6, 15.036], [4.246, 0.317, 19.042], [1.734, 1.461, 13.456], [0.424, 5.636, 19.333]]}, "structure_after_r2SCAN": {"cell_angstrom": [10.5, 10.5, 30.0], "elements": "O Si O O O O Si O O O Si O O O Si O O Si O Si O Si O O O Si O Si Si O Si Si O O O O Si O O O O O Si O O O O O Si Si Si Si O O O O O O O O Si O O Si Si Si O O Si O Si O Hf O O O Hf Hf Hf O O O Hf Hf O O O Hf Hf O O Hf O O O O Hf O O Hf Hf Hf O O O O O O Hf O Hf O O O O O Hf O Hf Hf O Hf O Hf O O O O O O Hf O Hf O O O O O Hf Hf O O O O O O O Nb Nb O O O Dy O Dy Nb O O O O O O Nb O O Nb O O O Nb", "tags": "10101111011001011011101010001011110111000010000100101010010000010110110022222221112212211212111112211222112221112121212121212121221122121211121111111111111111111111111111", "positions_angstrom": [[9.269, 4.24, 18.657], [9.276, 6.598, 8.922], [1.915, 0.026, 11.067], [2.996, 5.014, 5.204], [8.825, 2.585, 10.74], [10.151, 0.607, 12.132], [1.158, 1.143, 11.993], [10.25, 3.494, 13.043], [1.563, 6.036, 6.936], [10.416, 6.316, 12.642], [0.845, 1.856, 14.823], [9.256, 2.443, 7.489], [2.486, 1.594, 8.929], [8.226, 9.694, 13.46], [8.118, 1.306, 7.378], [7.887, 0.105, 11.022], [3.793, 6.139, 12.111], [5.619, 5.34, 8.476], [5.048, 1.588, 13.334], [3.038, 0.462, 9.979], [7.679, 4.99, 16.438], [3.418, 9.474, 7.459], [4.253, 3.582, 11.859], [8.483, 7.932, 8.403], [8.048, 4.494, 12.522], [4.455, 5.193, 5.907], [5.246, 6.572, 5.545], [1.819, 4.564, 6.272], [7.508, 8.305, 13.937], [4.248, 5.209, 7.565], [4.949, 2.142, 11.791], [1.163, 3.836, 10.253], [2.057, 9.089, 17.553], [10.356, 4.597, 10.828], [0.328, 7.123, 8.868], [9.616, 8.614, 11.552], [8.998, 10.021, 12.034], [2.53, 4.691, 10.254], [0.644, 3.569, 8.776], [4.739, 2.2, 7.622], [10.146, 8.079, 6.494], [4.772, 8.794, 6.883], [9.228, 7.067, 11.858], [6.522, 4.073, 7.956], [7.016, 1.912, 6.344], [3.622, 9.763, 9.061], [6.17, 6.789, 8.003], [6.389, 2.293, 11.119], [5.922, 2.996, 6.865], [5.887, 7.631, 6.63], [7.608, 1.566, 10.375], [8.675, 8.676, 6.978], [4.217, 1.048, 10.892], [8.685, 10.321, 7.026], [1.351, 2.505, 11.146], [0.257, 4.085, 6.169], [2.465, 3.141, 6.793], [8.723, 6.444, 10.444], [2.119, 8.528, 7.312], [7.323, 1.287, 8.793], [10.026, 3.853, 7.622], [3.101, 0.407, 6.726], [5.366, 3.873, 5.605], [5.755, 5.368, 19.911], [0.922, 7.451, 7.374], [9.302, 3.77, 11.752], [5.735, 2.701, 16.972], [9.201, 5.213, 8.023], [3.932, 4.969, 11.049], [5.169, 5.244, 10.01], [3.167, 1.871, 7.474], [7.318, 8.254, 6.14], [9.758, 1.919, 23.112], [8.403, 8.923, 24.573], [3.152, 5.419, 24.583], [8.403, 5.418, 24.574], [9.771, 5.418, 23.106], [7.101, 3.666, 24.212], [9.77, 8.92, 23.104], [4.403, 5.306, 20.856], [3.766, 8.097, 15.81], [4.256, 8.88, 21.019], [1.856, 7.168, 24.212], [7.108, 7.169, 24.204], [1.14, 7.18, 19.136], [8.344, 0.183, 22.622], [5.953, 1.921, 24.64], [0.448, 9.211, 18.896], [5.353, 8.76, 19.258], [3.094, 3.661, 22.631], [6.599, 0.253, 15.442], [1.848, 0.171, 24.22], [3.202, 2.589, 18.301], [8.017, 8.051, 15.451], [9.63, 5.563, 20.88], [7.098, 4.791, 20.565], [2.482, 6.971, 17.289], [0.7, 1.919, 24.642], [5.623, 3.666, 22.828], [8.394, 0.364, 20.272], [2.829, 3.733, 20.276], [4.518, 5.419, 23.11], [0.375, 3.666, 22.829], [5.963, 5.424, 24.632], [10.067, 8.588, 17.011], [9.61, 1.819, 21.069], [3.107, 7.171, 22.628], [5.622, 0.173, 22.828], [4.506, 1.92, 23.119], [9.517, 8.888, 20.814], [3.022, 0.117, 20.543], [5.44, 4.575, 18.545], [5.964, 8.917, 24.634], [1.523, 1.212, 16.158], [5.633, 7.17, 22.816], [9.345, -0.041, 18.64], [7.101, 0.172, 24.211], [7.573, 2.196, 19.584], [4.518, 8.921, 23.112], [8.215, 7.315, 20.471], [3.144, 1.922, 24.6], [2.675, 7.263, 20.569], [8.345, 3.66, 22.624], [8.761, 3.588, 20.534], [0.711, 5.422, 24.636], [1.714, 9.008, 20.684], [3.152, 8.922, 24.584], [3.751, 1.991, 20.945], [0.374, 0.173, 22.829], [3.093, 0.183, 22.633], [2.718, 0.582, 17.48], [4.208, 0.318, 16.009], [1.85, 3.666, 24.219], [8.395, 1.921, 24.591], [7.059, 9.286, 20.178], [0.385, 7.17, 22.819], [6.954, 2.98, 14.622], [8.358, 7.171, 22.618], [7.563, 3.341, 17.689], [9.188, 6.836, 16.724], [8.414, 1.939, 16.889], [0.71, 8.916, 24.635], [1.777, 5.475, 20.841], [8.849, 6.907, 18.693], [3.9, 3.009, 15.5], [1.557, 0.514, 19.193], [2.541, 5.008, 18.475], [0.475, 5.051, 14.09], [5.5, 1.847, 15.148], [1.919, 6.083, 14.568], [3.781, 7.407, 18.83], [0.515, 5.902, 17.18], [4.043, 6.529, 14.15], [9.921, 1.143, 14.778], [8.875, -0.006, 16.148], [7.542, 4.743, 14.405], [6.227, 6.933, 19.801], [6.067, 8.765, 17.364], [0.887, 3.481, 19.813], [5.857, 8.418, 14.084], [3.805, 5.612, 16.391], [9.406, 5.646, 14.931], [5.276, 9.238, 15.795], [7.925, 7.142, 12.9], [5.986, 5.566, 14.294], [4.057, 3.884, 17.172], [1.005, 3.481, 15.096], [4.23, -0.082, 18.917], [1.723, 1.397, 13.492], [0.473, 5.23, 19.131]]}, "notes_on_the_results": {"known_limit": "Where our DFT code holds a lanthanide's 4f shell in the core, it uses pslibrary's PAW files with an added f projector. That projector was set by agreement with VASP, so a repeat in VASP isn't wholly independent. "}, "run_times": ["melt and quench of 2 cells with the learned potential PET-MAD, 64 runs (170 atoms): 2,602 to 6,623 s each on 4 vCPUs (AMD EPYC, Intel Xeon).", "r²SCAN relaxation in our DFT code, 128 runs (170 atoms): 112 to 731 s each on 16 vCPUs (AMD EPYC, Intel Xeon).", "HSE06 single point in our DFT code, 4 runs (170 atoms): 587 to 910 s each on 16 vCPUs (AMD EPYC, Intel Xeon)."]}